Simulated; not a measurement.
{"subject": "Diffusion of one Ga adatom on bare GaAs(110)", "series": ["Adatoms on bare GaAs(110), in which the adatom changes", "Ga adatoms on bare faces of compounds and semiconductors, in which the substrate changes"], "substrate": "The cell has Ga₃₀As₃₀ and one adatom, in 11.98 × 11.30 Å at 90°, and is 24.0 Å high. The slab was cut from the bulk crystal, with 5 atomic layers and a bare, relaxed back. The lowest 2 are held. Its lattice constants are r²SCAN+rVV10's. The clean slab was relaxed in each semilocal method, also from one random shake, which found nothing lower by over 0.02 eV.", "method": {"r²SCAN+rVV10": "Plane-wave PAW in the DFT code, with a cutoff of 450 eV (the middle of a smooth one), 2 × 2 k-points shifted off Γ, Gaussian smearing of 0.01 eV extrapolated to zero, and a dipole correction. Spin is collinear, with a free moment. Each site and saddle is converged to 0.03 eV/Å on DFT's own forces, and each saddle's DFT curvature along its path is negative or nearly zero, unless a doubt says otherwise. Forces had an SCF tolerance of 1e-6 eV an atom, which is looser than the default. Each energy had the default, and the program's search for lower electronic states.", "rev-vdW-DF2": "Converged in the same way in the same cell, with a cutoff of 420 eV. Its points began at r²SCAN+rVV10's, and it had no search of its own for other sites or paths.", "PBEsol": "Converged in the same way in the same cell, with a cutoff of 420 eV. Its points began at r²SCAN+rVV10's, and it had no search of its own for other sites or paths.", "HSE06+D3(BJ)": "Single points on r²SCAN+rVV10's structures, at 420 eV, with the search for lower electronic states. D3 has its published weights, under which its coefficients can jump along a path, so the barriers are HSE06's without it. Only each route's highest saddle was repeated.", "search": "The learned potential PET-MAD-S v1.6.0, corrected to this case's 64 r²SCAN+rVV10 points, proposed the structures. From 16 unlike places it found 3 sites and traced 3 paths between sites. Exchange with the surface's atoms isn't covered. Every energy here is DFT's, but which sites a saddle joins, and the stability of each point in other directions, rest on that corrected potential. One more round let routes stop at minima beneath the surface that lie above the lowest site, and gave no clearly lower route on the corrected potential.", "left_out": "The energies have no zero-point or thermal part, and no spin–orbit coupling. The cell is neutral, and the surface has no defects but those named."}, "known_errors": ["Against 87 measured barriers on flat faces, mostly of metals, r²SCAN+rVV10's median error is 26% (0.08 eV), more often too high than too low, which misses our mark of 20%. Between cases that share an adatom or a substrate and differ by over 0.1 eV, it has the right order in 169 of 186 pairs, with a mean error of 47% of the mean difference. The measurements have errors too, and those of different laboratories sometimes differ severalfold. Only 9 of them aren't on metals (Ge(001), Si(001), TiO2(110), graphene), and there the median error is 31% (0.09 eV), or 26% in PBEsol.", "Against 26 measured adsorption energies of metal atoms, nearly all on metals, r²SCAN+rVV10's median error is 26% (0.53 eV; always guessing the measured median gives 15%), and it binds too strongly in 21. That misses our mark of 10%.", "A harder search from other starts, begun on another potential, was made for 19 random cases of this sort (4 slower ones, on the less symmetric faces above all, had not ended, and may do worse). It changed 1 of 18 barriers by over 0.03 eV (+0.12 eV), and 3 more had a value in only one of the searches. Rearranged structures are only met by chance, and it met one over 0.1 eV below the usual search's lowest in 4 of those cases. In one its lowest site was 0.1 eV (3%) lower.", "Thicker or wider slabs of this sort weren't tried with an adatom."], "meanings": "An adsorption energy is from the clean slab and the free atom, and is negative where the atom binds. A barrier for hopping is the highest saddle on the lowest route that was found from the adatom's lowest site to a copy of it, less that site's energy. A structure counts as rearranged, and not as a site, if an atom of the slab has left its place, or if the adatom lies over 2 Å below where it would touch the slab from above (by covalent radii).", "doubts": ["Some of these results are doubtful; see the notes after them."], "energies_eV": {"barrier for hopping, in the easiest direction": {"r²SCAN+rVV10": 0.144, "rev-vdW-DF2": 0.131, "PBEsol": 0.234, "HSE06": 0.146}, "barrier for hopping, in any other direction": {"r²SCAN+rVV10": 0.59, "rev-vdW-DF2": 0.457, "PBEsol": 0.532, "HSE06": 0.573}, "adsorption energy": {"r²SCAN+rVV10": -2.049, "rev-vdW-DF2": -1.931, "PBEsol": -2.188, "HSE06+D3(BJ)": -2.089}}, "agreement_between_methods": ["The barrier for hopping spans 0.103 eV among these 4 methods, or 63% of their mean size.", "The adsorption energy spans 0.257 eV among these 4 methods, or 12% of their mean size.", "They agree on the sign of each energy that more than one of them gives."], "rates_per_second": {"about": "At 25, 100, 250 and 400 °C, for crossing one copy of that saddle from the site that its barrier counts from, by transition-state theory with no tunnelling or recrossing. Every method takes r²SCAN+rVV10's prefactors, which treat the adatom alone, on a held slab, as a quantum harmonic oscillator. The prefactors haven't been checked against measurements, and an error of 0.1 eV in a barrier changes a rate 49-fold at 25 °C and 5.6-fold at 400 °C.", "hopping, in the easiest direction": {"prefactor": "1.7e12, 1.7e12, 1.7e12, 1.6e12 (from vibrations of 1.8, 2.1 and 3.1 THz at the site, and 2.5 and 2.9 THz across the saddle)", "note": "The barrier is under 3 kT from 250 °C in rev-vdW-DF2, and from 400 °C in r²SCAN+rVV10 and HSE06. The motion is then no longer by separate hops, and the rate is only a scale.", "r²SCAN+rVV10": "6.1e9, 1.9e10, 6.8e10, 1.4e11", "rev-vdW-DF2": "1.0e10, 2.8e10, 9.0e10, 1.7e11", "PBEsol": "1.8e8, 1.1e9, 9.2e9, 2.9e10", "HSE06": "5.6e9, 1.8e10, 6.5e10, 1.3e11", "fastest_over_slowest": "55, 25, 9.8, 5.9"}, "hopping, in any other direction": {"prefactor": "1.9e12, 1.9e12, 1.8e12, 1.8e12 (from vibrations of 1.8, 2.1 and 3.1 THz at the site, and 2.2 and 3.0 THz across the saddle)", "r²SCAN+rVV10": "2.0e2, 2.0e4, 3.8e6, 7.1e7", "rev-vdW-DF2": "3.5e4, 1.2e6, 7.3e7, 7.0e8", "PBEsol": "1.9e3, 1.2e5, 1.4e7, 1.9e8", "HSE06": "3.8e2, 3.4e4, 5.6e6, 9.5e7", "fastest_over_slowest": "1.8e2, 63, 19, 9.9"}}, "routes_in_r²SCAN+rVV10": {"barrier for hopping, in the easiest direction": "The route runs along the [1-10] chains. On the corrected potential the route has 2 moves, of 2.2 and 2.2 Å, and advances by (4.0, 0.0) Å.", "barrier for hopping, in any other direction": "The route runs across the [1-10] chains. On the corrected potential the route has 2 moves, of 2.6 and 3.3 Å, and advances by (0.0, -5.6) Å."}, "sites_and_saddles_in_r²SCAN+rVV10": {"lowest site": {"nearest_neighbours_A": "1 Ga at 2.70, 2 As at 2.93", "height_over_the_clean_slab's_outermost_atom_A": 1.15, "most_displaced_atom_of_the_slab": "Ga, by 0.50 Å", "adatom's_Bader_charge_e": 0.35, "adatom's_Hirshfeld_moment_muB": 0.36, "cell's_moment_muB": 1.0, "highest_filled_and_lowest_empty_level_at_the_sampled_k_points_from_the_vacuum_eV": {"r²SCAN+rVV10": [-4.51, -3.79], "HSE06+D3(BJ)": [-4.54, -3.6]}, "atoms_around_the_adatom_A": "Ga 0.00 0.00 0.00; Ga 0.00 2.28 -1.45; As -1.94 -1.82 -1.22; As 1.94 -1.82 -1.22; As 0.00 0.84 -3.44; Ga 0.00 -3.09 -1.88; Ga -1.97 -0.60 -3.39; Ga 1.97 -0.60 -3.39"}, "saddle of the hop in the easiest direction": {"energy_over_the_lowest_site_eV": 0.144, "nearest_neighbours_A": "1 Ga at 2.69, 1 As at 2.82", "height_over_the_clean_slab's_outermost_atom_A": 1.27, "most_displaced_atom_of_the_slab": "Ga, by 0.45 Å", "adatom's_Bader_charge_e": 0.33, "adatom's_Hirshfeld_moment_muB": 0.4, "cell's_moment_muB": 1.0, "highest_filled_and_lowest_empty_level_at_the_sampled_k_points_from_the_vacuum_eV": {"r²SCAN+rVV10": [-4.56, -3.81], "HSE06+D3(BJ)": [-4.61, -3.61]}, "adatom's_rough_share_of_the_motion_along_the_path": 0.91, "atoms_around_the_adatom_A": "Ga 0.00 0.00 0.00; Ga -1.07 1.85 -1.62; As 0.86 -2.29 -1.39; As 0.92 3.30 -1.24; As -1.10 0.37 -3.56; Ga 0.88 -1.05 -3.55; As -3.09 -2.26 -1.29; Ga 2.93 2.17 -1.91; Ga -1.16 -3.50 -1.98"}, "saddle of the hop in another direction": {"energy_over_the_lowest_site_eV": 0.59, "nearest_neighbours_A": "2 As at 2.79, 1 Ga at 3.10", "height_over_the_clean_slab's_outermost_atom_A": 1.63, "most_displaced_atom_of_the_slab": "Ga, by 0.25 Å", "adatom's_Bader_charge_e": 0.37, "adatom's_Hirshfeld_moment_muB": 0.2, "cell's_moment_muB": 1.0, "highest_filled_and_lowest_empty_level_at_the_sampled_k_points_from_the_vacuum_eV": {"r²SCAN+rVV10": [-4.06, -3.67], "HSE06+D3(BJ)": [-3.96, -3.46]}, "adatom's_rough_share_of_the_motion_along_the_path": 0.72, "atoms_around_the_adatom_A": "Ga 0.00 0.00 0.00; As 1.99 -0.91 -1.72; As -1.99 -0.91 -1.72; Ga 0.00 -2.25 -2.13; Ga 0.00 3.50 -2.22; As 0.00 1.73 -3.87"}, "other site 1": {"energy_over_the_lowest_site_eV": 0.013, "nearest_neighbours_A": "2 Ga at 2.83, 1 As at 2.84, 1 As at 3.18, 1 Ga at 3.36", "height_over_the_clean_slab's_outermost_atom_A": 0.76, "most_displaced_atom_of_the_slab": "Ga, by 0.26 Å", "adatom's_Bader_charge_e": 0.31, "adatom's_Hirshfeld_moment_muB": 0.27, "cell's_moment_muB": 1.0, "highest_filled_and_lowest_empty_level_at_the_sampled_k_points_from_the_vacuum_eV": {"r²SCAN+rVV10": [-4.89, -4.2]}, "atoms_around_the_adatom_A": "Ga 0.00 0.00 0.00; Ga -1.95 1.67 -1.20; Ga 1.95 1.67 -1.20; As 0.00 -2.71 -0.86; As 0.00 3.08 -0.79; Ga 0.00 -1.46 -3.03; As 1.99 -0.02 -2.99; As -1.99 -0.02 -2.99"}}, "clean_surface": {"band_edges_on_a_Γ_centred_2x2_mesh_from_the_vacuum_eV": {"r²SCAN+rVV10": [-5.17, -4.16], "HSE06+D3(BJ)": [-5.33, -4.0]}, "the_same_at_the_k_points_of_the_adatom's_runs,_which_can_miss_the_edges": {"r²SCAN+rVV10": [-5.54, -3.85], "HSE06+D3(BJ)": [-5.7, -3.67]}}, "free_atom": {"moment_muB": {"r²SCAN+rVV10": 1.0, "rev-vdW-DF2": 1.0, "PBEsol": 1.0, "HSE06+D3(BJ)": 1.0}}, "notes_on_the_results": {"doubts": ["For the lowest site, the program warned in HSE06+D3(BJ) that D3's coefficients switch near this geometry, which affects the adsorption energy."]}, "run_times": ["r²SCAN+rVV10 relaxation of a clean slab (60 atoms): 88 s on 16 vCPUs (AMD EPYC).", "search for sites and paths on the learned potential PET-MAD-S v1.6.0 (61 atoms): 174 s on 8 vCPUs (AMD EPYC).", "r²SCAN+rVV10 single points that steer the search in the DFT code, 15 runs (61 atoms): 47 to 259 s each on 16 vCPUs (AMD EPYC, AMD EPYC 9755, Intel Xeon, Intel Xeon 6975P-C, Intel Xeon Platinum 8488C).", "search for sites and paths on the learned potential PET-MAD-S v1.6.0, corrected to the DFT points so far, 5 runs (61 atoms): 115 to 461 s each on 8 vCPUs (AMD EPYC).", "r²SCAN+rVV10 points that settle a minimum, and its search for lower states, in the DFT code, 2 runs (61 atoms): 322 to 573 s each on 16 vCPUs (AMD EPYC, Intel Xeon).", "r²SCAN+rVV10 points that settle a saddle, and its search for lower states, in the DFT code, 4 runs (61 atoms): 428 to 1,138 s each on 16 vCPUs (AMD EPYC, Intel Xeon).", "r²SCAN+rVV10 single point of a clean slab, with the search for lower states, in the DFT code (60 atoms): 107 s on 16 vCPUs (AMD EPYC).", "r²SCAN+rVV10 states of a free atom in the DFT code (1 atoms): 423 s on 8 vCPUs (Intel Xeon).", "r²SCAN+rVV10 single point of a clean slab, for its band edges, in the DFT code (60 atoms): 7 s on one H200.", "r²SCAN+rVV10 single points for the adatom's vibrations in the DFT code, 3 runs (61 atoms): 374 to 420 s each on 16 vCPUs (AMD EPYC 9755, Intel Xeon 6975P-C).", "rev-vdW-DF2 relaxation of a clean slab, 2 runs (60 atoms): 38 to 86 s each on 16 vCPUs (AMD EPYC, Intel Xeon).", "rev-vdW-DF2 single point of a clean slab, with the search for lower states, in the DFT code (60 atoms): 60 s on 16 vCPUs (AMD EPYC).", "rev-vdW-DF2 states of a free atom in the DFT code (1 atoms): 117 s on 8 vCPUs (AMD EPYC).", "rev-vdW-DF2 points that settle a saddle, and its search for lower states, in the DFT code, 2 runs (61 atoms): 474 to 529 s each on 16 vCPUs (Intel Xeon).", "rev-vdW-DF2 points that settle a minimum, and its search for lower states, in the DFT code, 2 runs (61 atoms): 160 to 472 s each on 16 vCPUs (AMD EPYC, Intel Xeon).", "PBEsol relaxation of a clean slab, 2 runs (60 atoms): 19 to 67 s each on 16 vCPUs (AMD EPYC, Intel Xeon).", "PBEsol single point of a clean slab, with the search for lower states, in the DFT code (60 atoms): 86 s on 16 vCPUs (Intel Xeon).", "PBEsol states of a free atom in the DFT code (1 atoms): 41 s on 8 vCPUs (AMD EPYC).", "PBEsol points that settle a saddle, and its search for lower states, in the DFT code, 2 runs (61 atoms): 277 to 1,120 s each on 16 vCPUs (Intel Xeon).", "PBEsol points that settle a minimum, and its search for lower states, in the DFT code, 2 runs (61 atoms): 177 to 684 s each on 16 vCPUs (AMD EPYC, Intel Xeon).", "HSE06+D3(BJ) single point of a clean slab, with the search for lower states, in the DFT code (60 atoms): 33 s on one H200.", "HSE06+D3(BJ) states of a free atom in the DFT code (1 atoms): 130 s on 8 vCPUs (Intel Xeon).", "HSE06+D3(BJ) single point of a clean slab, for its band edges, in the DFT code (60 atoms): 12 s on one H200.", "HSE06+D3(BJ) single points, with the search for lower states, in the DFT code (61 atoms): 105 s on one H100."]}